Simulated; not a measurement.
{"formula": "PbZr3O7", "space_group": "P2_1/m", "property": "electric field gradients and quadrupole couplings", "method": {"name": "r²SCAN", "program": "dft", "known_error": "In our tests on 74 crystals, 83 quadrupole couplings of various elements lay typically 10% from the measured ones, and within 25% four times in five, though small ones can be far off."}, "notes": ["The gradients are for atoms at rest. Vzz is the tensor's principal value of largest size. A coupling is the size of eQVzz/h, for the isotope's tabulated quadrupole moment Q (Stone, IAEA, INDC(NDS)-0833, 2021). A site's number counts its element's sites in the structure's order.", "Spin–orbit coupling is left out, which can move the gradients at and beside Pb. In our tests it moved some heavy elements' by next to nothing, and Bi's in Bi₂Se₃ by over half.", "We haven't compared a gradient at Pb with measurement, so the known error doesn't cover it.", "The remaining notes are on the crystal's structure and ground state.", "The gap in r²SCAN is typically 20 to 30% too narrow, by our tests.", "With spin–orbit coupling a gap in r²SCAN is usually too narrow, so it needn't be nearer the real one than the gap without."], "caution": "Some of these results are doubtful; see the notes after them.", "values": {"sites": {"Pb": {"Vzz_1e21_V_per_m2": -32.3, "asymmetry": 0.48}, "Zr1": {"Vzz_1e21_V_per_m2": 3.5, "asymmetry": 0.91, "isotope": "91Zr", "quadrupole_coupling_size_MHz": 14.9, "highest_NQR_line_MHz": 3.99}, "Zr2": {"Vzz_1e21_V_per_m2": 5.28, "asymmetry": 0.2, "isotope": "91Zr", "quadrupole_coupling_size_MHz": 22.5, "highest_NQR_line_MHz": 6.69}, "Zr3": {"Vzz_1e21_V_per_m2": 4.28, "asymmetry": 0.4, "isotope": "91Zr", "quadrupole_coupling_size_MHz": 18.2, "highest_NQR_line_MHz": 5.31}, "O1": {"Vzz_1e21_V_per_m2": -1.08, "asymmetry": 0.38, "Vzz_axis": "towards a neighbouring Zr", "isotope": "17O", "quadrupole_coupling_size_MHz": 0.668, "highest_NQR_line_MHz": 0.195}, "O2": {"Vzz_1e21_V_per_m2": 2.87, "asymmetry": 0.67, "Vzz_axis": "towards a neighbouring Pb", "isotope": "17O", "quadrupole_coupling_size_MHz": 1.77, "highest_NQR_line_MHz": 0.496}, "O3": {"Vzz_1e21_V_per_m2": -1.4, "asymmetry": 0.78, "Vzz_axis": "at 90° to its shortest bond (to Zr)", "isotope": "17O", "quadrupole_coupling_size_MHz": 0.867, "highest_NQR_line_MHz": 0.238}, "O4": {"Vzz_1e21_V_per_m2": 0.54, "asymmetry": 0.49, "Vzz_axis": "along b", "isotope": "17O", "quadrupole_coupling_size_MHz": 0.337, "highest_NQR_line_MHz": 0.097}, "O5": {"Vzz_1e21_V_per_m2": -0.97, "asymmetry": 0.47, "Vzz_axis": "at 90° to its shortest bond (to Zr)", "isotope": "17O", "quadrupole_coupling_size_MHz": 0.601, "highest_NQR_line_MHz": 0.173}, "O6": {"Vzz_1e21_V_per_m2": -0.56, "asymmetry": 0.77, "Vzz_axis": "along c", "isotope": "17O", "quadrupole_coupling_size_MHz": 0.344, "highest_NQR_line_MHz": 0.094}, "O7": {"Vzz_1e21_V_per_m2": -2.25, "asymmetry": 0.82, "Vzz_axis": "at 33° to its shortest bond (to Zr)", "isotope": "17O", "quadrupole_coupling_size_MHz": 1.4, "highest_NQR_line_MHz": 0.38}}}, "structure": {"cell": {"a": 7.059, "b": 4.005, "c": 11.647, "beta": 97.64}, "sites": [["Pb", "2e", 0.0164, 0.25, 0.3705], ["Zr", "2e", 0.3125, 0.25, 0.9318], ["Zr", "2e", 0.4498, 0.25, 0.6061], ["Zr", "2e", 0.7623, 0.25, 0.8429], ["O", "2e", 0.0509, 0.25, 0.8592], ["O", "2e", 0.1561, 0.25, 0.5575], ["O", "2e", 0.2455, 0.25, 0.1087], ["O", "2e", 0.4475, 0.25, 0.7863], ["O", "2e", 0.5294, 0.25, 0.4312], ["O", "2e", 0.6391, 0.25, 0.0162], ["O", "2e", 0.7484, 0.25, 0.6712]], "relaxed_in": "r²SCAN", "starting_structure": "a guess, made by putting other elements into another crystal's structure, and relaxing or resizing it with learned potentials"}, "ground_state": {"method": "r²SCAN", "program": "dft", "energy_above_hull_meV_per_atom": 58, "magnetic_order": "none"}, "notes_on_the_results": {"notes": ["By Löwdin's projections, O2's p orbital along the axis of Vzz holds 1.62 electrons, and the two across it 1.69 each on average; O3's p orbital along the axis of Vzz holds 1.71 electrons, and the two across it 1.65 each on average; O7's p orbital along the axis of Vzz holds 1.68 electrons, and the two across it 1.65 each on average. These counts move charge from anions to cations, so they compare only between sites with like neighbours, and to about 0.03 electron. In our tests an imbalance of under 0.2 electron followed the gradient poorly.", "Where the asymmetry is near 1, Vzz's sign and axis say little."]}, "run_times": {"this_property": ["r²SCAN single point with electric field gradients (22 atoms, 140 k-points): 10 s on 16 vCPUs (AMD EPYC).", "r²SCAN single point (22 atoms, 140 k-points): 13 s on 16 vCPUs (AMD EPYC).", "Together these used 6.1 vCPU-minutes."]}}